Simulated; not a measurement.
{"formula": "Rh2IrGe4", "space_group": "C2/m", "property": "orbital make-up of the electronic states", "method": {"name": "r²SCAN, with Löwdin's projections of the states", "program": "our DFT code", "known_error": "In our tests on 61 crystals, our DFT code and VASP agreed within 0.05 eV on a centre and 1 point on a share nine times in ten, but another choice of orbitals often changes a share by 10 to 60% of itself, and typically moves a centre by 0.1 eV, or by 0.3 for an early metal's d and 0.7 for a metal's p."}, "notes": ["Our DFT code projects the states on free atoms' orbitals, made orthogonal by Löwdin's method, and our own script averages over energy, so counts and shares are approximate.", "A shell's centre is the mean energy of the middle 80% of its filled states, over all its element's atoms, and its marks are the means around their 10% and 90% points. Its count includes its share of the bonds, so a formally empty shell has one too.", "Energies are from the Fermi level, and states are counted down to −12 eV, or −17 for Ge 4s and Ge 4p. A shell may have gaps between its marks, so its centre is a mean and needn't be a level. Weight in a distant band can pull a mark far out, and the centre too.", "Densities of states are of both spins, and are converged to about 5%, except beside narrow peaks and in dips. Those at the Fermi level are averaged over about 0.1 eV, so beside a steep edge they take in its tail.", "The rest of the states lies in shells that aren't named, such as most elements' outer s, or in no orbital, as between the atoms. Most metals' empty p shells aren't projected on, so their neighbours' counts and shares take in part of that weight.", "These states are calculated without spin–orbit coupling, which would split Ir 5d."], "structure": {"cell": {"a": 12.322, "b": 3.447, "c": 6.276, "beta": 114.56}, "sites": [["Rh", "4i", 0.2551, 0, 0.3066], ["Ir", "2a", 0, 0, 0], ["Ge", "4i", 0.1573, 0, 0.8517], ["Ge", "4i", 0.4012, 0, 0.6997]], "relaxed_in": "r²SCAN", "starting_structure": "a calculated one from the Alexandria database"}, "values": {"filled_shells": {"Rh 4d": {"electrons_per_atom": 8.4, "centre_eV": -2.8, "lower_mark_eV": -5.3, "upper_mark_eV": -1.1}, "Ir 5d": {"electrons_per_atom": 8.1, "centre_eV": -3.29, "lower_mark_eV": -6.0, "upper_mark_eV": -1.2}, "Ge 4s": {"electrons_per_atom": 1.5, "centre_eV": -8.68, "lower_mark_eV": -10.7, "upper_mark_eV": -3.6}, "Ge 4p": {"electrons_per_atom": 2.5, "centre_eV": -3.47, "lower_mark_eV": -7.0, "upper_mark_eV": -0.7}}, "states_at_the_fermi_level_per_eV_per_atom": 0.34, "mean_states_per_eV_per_atom_in_ranges_from_the_fermi_level": {"−1.5 to 0 eV": 0.58, "−0.3 to 0 eV": 0.45, "0 to 0.3 eV": 0.27, "0 to 1.5 eV": 0.28}, "shares_at_the_fermi_level_percent": {"Ge 4p": 46, "Rh 4d": 30, "Ir 5d": 13, "Ge 4s": 5, "the rest": 5}, "states_at_the_fermi_level_per_eV_per_atom_of_its_element": {"Rh 4d": 0.37, "Ir 5d": 0.32, "Ge 4s": 0.032, "Ge 4p": 0.28}}, "ground_state": {"method": "r²SCAN", "program": "our DFT code", "energy_above_hull_meV_per_atom": 53, "magnetic_order": "none"}, "notes_on_the_results": {"notes": ["Within 1.5 eV of the Fermi level the density of states, per eV and atom and averaged over about 0.1 eV, is highest (1.11) at the lower end of that range. Within 1.5 eV of the Fermi level it is lowest (0.16) at +0.60 eV."]}, "run_times": {"this_property": ["Our DFT code, r²SCAN single point with density of states (7 atoms, 726 k-points, 4,800-point k-mesh for the density of states): 83 s on 16 vCPUs (Intel Xeon)."]}}